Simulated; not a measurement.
{"formula": "Na2PaNpTe4", "space_group": "P2/m", "property": "magnetic ground state among collinear orders", "method": {"name": "r²SCAN+rVV10", "program": "dft", "known_error": "On compounds of Ce, Yb and the actinides in our tests, it told rightly whether a magnet has a net moment or is an antiferromagnet in 29 of 41, and gave moments to 30 of 43 that have no magnetic order."}, "notes": ["The moments are spins alone, and a site's is that within a sphere whose radius is about 0.4 of its atom's shortest bond.", "A label such as Te1 counts that element's sites, in the structure's order.", "The values with spin–orbit coupling rest on a further run, with no atom moved and the spins started along c. All the others leave it out. A small change in an actinide's spin doesn't show that the coupling matters little.", "Few compounds of Pa have been made, so a missing competing phase is likelier than usual.", "A partly filled 5f shell has several states in r²SCAN, and a calculation can end in one that is up to 0.1 eV per atom above the lowest, with another gap and another ranking of the magnetic orders. In our tests, r²SCAN's volumes for metals with moments on uranium, plutonium or americium ran from 6% too small to 15% too large.", "The moments on protactinium and neptunium are the spins alone, without the orbital moment, which opposes the spin and is usually as large or larger. The real moments on protactinium and neptunium, and their order, may be quite different, and in many such metals they vanish.", "DFT can miss strong correlation in the 5f bands of protactinium and neptunium, so the real states at the Fermi level may be quite different.", "r²SCAN+rVV10 can give a metal moments that are too large, or that the real one lacks, and can choose the wrong order."], "caution": "Some of these results are doubtful; see the notes after them.", "structure": {"cell": {"a": 7.737, "b": 4.39, "c": 7.941, "beta": 108.29}, "sites": [["Na", "1a", 0, 0, 0], ["Na", "1e", 0.5, 0.5, 0], ["Pa", "1f", 0, 0.5, 0.5], ["Np", "1g", 0.5, 0, 0.5], ["Te", "2m", 0.2466, 0, 0.7433], ["Te", "2n", 0.2489, 0.5, 0.2565]], "relaxed_in": "r²SCAN+rVV10", "starting_structure": "a calculated one from the Alexandria database"}, "values": {"magnetic_order": "antiferromagnetic", "kind_of_order_is_decided_in_this_method": false, "net_moment_μB_per_formula_unit": 0.0, "site_moments_μB": {"Pa": [1.43, -1.43], "Np": [3.91, -3.91], "Te1": [0.04, -0.04], "Te2": [0.05, -0.05]}, "with_spin_orbit": {"sizes_of_spin_moments_μB": {"Pa": 1.31, "Np": 3.77}}, "without_it_on_the_same_k_points": {"sizes_of_spin_moments_μB": {"Pa": 1.43, "Np": 3.91}}, "list_of_orders": [{"order": "the ground state's order (spins opposed in none of the Pa–Pa pairs at 4.39 Å, none of the Np–Np pairs at 4.39 Å, none of the Np–Pa pairs at 4.45 Å and all of the Pa–Pa pairs at 7.94 Å)", "energy_meV_per_magnetic_atom": -0.4}, {"order": "spins opposed in none of the Pa–Pa pairs at 4.39 Å, none of the Np–Np pairs at 4.39 Å, none of the Np–Pa pairs at 4.45 Å and half of the Pa–Pa pairs at 7.94 Å", "energy_meV_per_magnetic_atom": -0.2}, {"order": "parallel spins", "energy_meV_per_magnetic_atom": 0}, {"order": "Np opposed to Pa (spins opposed in none of the Pa–Pa pairs at 4.39 Å, none of the Np–Np pairs at 4.39 Å, all of the Np–Pa pairs at 4.45 Å and none of the Pa–Pa pairs at 7.94 Å)", "energy_meV_per_magnetic_atom": 65}, {"order": "spins opposed in all of the Pa–Pa pairs at 4.39 Å, all of the Np–Np pairs at 4.39 Å, half of the Np–Pa pairs at 4.45 Å and all of the Pa–Pa pairs at 7.94 Å", "energy_meV_per_magnetic_atom": 85}]}, "ground_state": {"method": "r²SCAN+rVV10", "program": "dft", "energy_above_hull_meV_per_atom": 11}, "notes_on_the_results": {"notes": ["By their coarse meshes of k-points, the list's energies can be several meV off.", "The magnetic order is undecided, since the lowest states are too close to rank with confidence. One of them has a net moment of 6.0 μB per formula unit, and the values are for another. Spins are parallel out to 7.74 Å, and opposed in all of the Np–Np pairs at 7.94 Å and in all of the Pa–Pa pairs at 7.94 Å. The spins form alternating (001) layers, 7.5 Å apart.", "This is the lowest state found from 11 collinear starts. The list's distances and energies, per Pa or Np atom, are from rougher runs with fewer k-points, on the structure relaxed from parallel spins. With the full k-points, and relaxed only where that promised a gain, this state lies 0.5 meV per Pa or Np atom below parallel spins. Relaxing this order promised next to no gain, so its structure is the one to which the parallel start relaxed. The list leaves out further states, from +39 up.", "Spin–orbit coupling takes the ground state's density of states at the Fermi level from 0.29 to 0.35 per eV per atom."]}}